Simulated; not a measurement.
{"formula": "Ta2P5", "space_group": "Pnma", "property": "optical response and colour of a metal", "method": {"name": "r²SCAN", "program": "dft", "known_error": "In our tests on 21 metals, its reflectance near 633 nm missed the measured one by 4 percentage points in the median, but by 19 to 28 in copper, TiN and AuAl₂, and in an earlier test by 38 in VN."}, "notes": ["The spectrum is that of independent particles, without local fields or spin–orbit coupling. The free electrons' damping isn't calculated, but taken as 0.1 eV. The transitions between bands are smeared by 0.1 eV, and their lifetimes, which would smooth peaks and dips, are left out.", "A reflectance is a flat surface's at normal incidence, and the colour is that of its mirror reflection in daylight. They and ε are means over polarisations. The film is free-standing and has that mean ε, and the sunlight is AM1.5G. The sphere is far smaller than the wavelength, and a value for a range is a mean over photon energy.", "The lowest plasmon is taken as the first energy at which ε₁ rises through zero with an ε₂ under 2, or under 5 if that zero is sharp."], "structure": {"cell": {"a": 16.604, "b": 3.401, "c": 7.89}, "sites": [["Ta", "4c", 0.0947, 0.25, 0.1629], ["Ta", "4c", 0.2727, 0.25, 0.1711], ["P", "4c", 0.0224, 0.25, 0.8763], ["P", "4c", 0.04, 0.25, 0.4607], ["P", "4c", 0.1164, 0.25, 0.681], ["P", "4c", 0.315, 0.25, 0.4944], ["P", "4c", 0.3156, 0.25, 0.8456]], "relaxed_in": "r²SCAN", "starting_structure": "a guess, made by putting other elements into another crystal's structure, and relaxing or resizing it with learned potentials"}, "values": {"unscreened_plasma_energy_of_free_electrons_eV": 2.5, "least_unscreened_plasma_energy_over_polarisations_eV": 2.27, "polarisation_of_plasmon_and_onset": "along b", "lowest_plasmon_eV": null, "interband_onset_eV": null, "reflectance_percent": {"450 nm": 45, "550 nm": 44, "633 nm": 45, "650 nm": 44}, "permittivity_at_633_nm": {"ε1": 16, "ε2": 14}, "interband_ε2": {"0.5 eV": 35, "0.75 eV": 17, "1 eV": 11, "1.25 eV": 9.7, "1.5 eV": 11, "2 eV": 14, "3 eV": 16, "5 eV": 19}, "colour_CIELAB": {"L*": 73, "a*": 1, "b*": 0, "C*": 1}, "sunlight_absorbed_by_an_opaque_piece_percent": 56, "daylight_through_a_10_nm_film_percent": 26, "width_of_hyperbolic_range_eV": 0.0, "absorption_of_a_small_sphere_in_water_um2_per_um3": {"400 to 700 nm": 7.8, "700 to 1350 nm": 4.2}, "mean_interband_ε2_from_800_to_2500_nm": 15}, "ground_state": {"method": "r²SCAN", "program": "dft", "energy_above_hull_meV_per_atom": 45, "magnetic_order": "none"}, "notes_on_the_results": {"notes": ["The free electrons' plasma energy is 2.50 eV (2.5 along a, 2.7 along b and 2.3 along c). The plasmon is given for light polarised along b, where the crystal conducts best. That polarisation's ε₁ first rises through zero at 0.80 eV, but with an ε₂ of 11 that is too damped to count as a plasmon. That polarisation has no plasmon up to 21 eV.", "Up to 8 eV, the mean ε₂ of the transitions between bands has a local peak of 20 at 4.6 eV. For light polarised along b, the ε₂ of the transitions between bands is already over 1 at 0.3 eV, the lowest energy that is looked at, so no onset is given.", "Between 0.5 and 5 eV, a small sphere of it in water absorbs with its most prominent peak at 0.86 eV, where its cross-section for each volume is 5.4 μm² per μm³ and ε is 3.5 + 10i for the polarisation that absorbs most. By 5 eV that cross-section has risen further, to 26. The sphere's plasmon needs ε₁ near −3.5 and a small ε₂.", "From 4.94 eV to 5.41 eV, ε₁ is negative for one polarisation and positive for another, and that is the widest of several such stretches. But to count as hyperbolic it has to be larger in size than ε₂ in both, and no such range is 0.05 eV wide. Within that stretch it comes nearest at 5.27 eV, where ε is −2.4 + 17i along a, 2.5 + 19i along b and −0.25 + 18i along c."]}, "run_times": {"this_property": ["r²SCAN single point with independent-particle optics (28 atoms, 144 k-points, 72-point k-mesh for the optics, 279 bands, k·p interpolation between the k-points): 3.6 min on 16 vCPUs (Intel Xeon)."]}}